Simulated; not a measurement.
{"formula": "CrRuRh6", "space_group": "P4/mmm", "property": "orbital make-up of the electronic states", "method": {"name": "r²SCAN, with Löwdin's projections of the states", "program": "our DFT code", "known_error": "In our tests on 61 crystals, our DFT code and VASP agreed within 0.05 eV on a centre and 1 point on a share nine times in ten, but another choice of orbitals often changes a share by 10 to 60% of itself, and typically moves a centre by 0.1 eV, or by 0.3 for an early metal's d and 0.7 for a metal's p."}, "notes": ["Our DFT code projects the states on free atoms' orbitals, made orthogonal by Löwdin's method, and our own script averages over energy, so counts and shares are approximate.", "A shell's centre is the mean energy of the middle 80% of its filled states, over all its element's atoms, and its marks are the means around their 10% and 90% points. Its count includes its share of the bonds, so a formally empty shell has one too.", "Energies are from the Fermi level, and states are counted down to −12 eV, or −17 for Cr 3d. A shell may have gaps between its marks, so its centre is a mean and needn't be a level. Weight in a distant band can pull a mark far out, and the centre too.", "Densities of states are of both spins, and are converged to about 5%, except beside narrow peaks and in dips. Those at the Fermi level are averaged over about 0.1 eV, so beside a steep edge they take in its tail.", "The rest of the states lies in shells that aren't named, such as most elements' outer s, or in no orbital, as between the atoms. Most metals' empty p shells aren't projected on, so their neighbours' counts and shares take in part of that weight.", "The remaining notes are on the crystal's structure and ground state.", "r²SCAN puts the magnetic metals Cr, Fe and Co too low in energy beside many of their compounds, so one that has been made can seem unstable, most of all where that element is among its competing phases.", "r²SCAN can give a metal moments that are too large, or that the real one lacks, and can choose the wrong order."], "structure": {"cell": {"a": 5.361, "c": 3.798}, "sites": [["Cr", "1a", 0, 0, 0], ["Ru", "1c", 0.5, 0.5, 0], ["Rh", "2f", 0, 0.5, 0], ["Rh", "4k", 0.2516, 0.2516, 0.5]], "relaxed_in": "r²SCAN", "starting_structure": "a calculated one from the Alexandria database"}, "values": {"filled_shells": {"Cr 3d": {"electrons_per_atom": 4.9, "centre_eV": -2.17, "lower_mark_eV": -4.8, "upper_mark_eV": -0.4}, "Ru 4d": {"electrons_per_atom": 7.1, "centre_eV": -3.12, "lower_mark_eV": -5.6, "upper_mark_eV": -0.5}, "Rh 4d": {"electrons_per_atom": 8.2, "centre_eV": -3.17, "lower_mark_eV": -5.5, "upper_mark_eV": -0.8}}, "states_at_the_fermi_level_per_eV_per_atom": 0.93, "mean_states_per_eV_per_atom_in_ranges_from_the_fermi_level": {"−1.5 to 0 eV": 1.21, "−0.3 to 0 eV": 1.03, "0 to 0.3 eV": 0.99, "0 to 1.5 eV": 1.02}, "shares_at_the_fermi_level_percent": {"Rh 4d": 65, "Ru 4d": 18, "Cr 3d": 11, "the rest": 6}, "states_at_the_fermi_level_per_eV_per_atom_of_its_element": {"Cr 3d": 0.8, "Ru 4d": 1.38, "Rh 4d": 0.8}}, "ground_state": {"method": "r²SCAN", "program": "our DFT code", "energy_above_hull_meV_per_atom": 22, "magnetic_order": "antiferromagnetic"}, "notes_on_the_results": {"notes": ["Within 1.5 eV of the Fermi level the density of states, per eV and atom and averaged over about 0.1 eV, is highest (1.70) at +0.65 eV. Within 1.5 eV of the Fermi level it is lowest (0.27) at the upper end of that range."]}, "run_times": {"this_property": ["Our DFT code, r²SCAN single point with density of states (32 atoms, 147 k-points, 720-point k-mesh for the density of states, spin-polarised): 3.5 min on 16 vCPUs (Intel Xeon)."]}}